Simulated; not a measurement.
{"formula": "Ag2PdCl4", "space_group": "Cmce", "property": "Seebeck coefficient against doping and temperature", "of": {"carriers": "electrons"}, "method": {"name": "Boltzmann equation at a constant relaxation time, on r²SCAN's bands with spin–orbit coupling", "program": "The DFT code and BoltzTraP2 26.3.1", "known_error": "In our only tests with gaps over 1 eV in r²SCAN, on three oxides and TiCoSb, whose gaps reach 2.2 eV, it fell short of all 14 measured coefficients, typically by a third. Our checks add no k-points between the lines that a note describes, so a value can occasionally be off by several times what they show, above all where many bands cross near an edge, as in a supercell."}, "notes": ["Each mass is that of one parabolic band with as many electrons and the same conductivity or Seebeck coefficient. Those are of the electrons alone, and count the undoped crystal's own among them.", "The values without an axis are for grains of all orientations side by side.", "While one sign of carrier conducts, the coefficient depends on how the relaxation time changes with energy, and not on its length. The second set of values has scattering in proportion to the density of states, which in doped crystals missed measurements by more, nearly always falling short, and sometimes had the wrong sign.", "The highest power factor is sought among the dopings of 10¹⁷ to 10²¹ per cm³ that give the coefficient the carriers' own sign, and leave the Fermi level within 0.5 eV of the gap.", "Doping only moves the Fermi level in the static crystal's bands, which is crude at 10²¹ per cm³. Phonon drag and polarons are left out, and whether the crystal can be so doped or so heated isn't calculated.", "The remaining notes are on the crystal's structure and ground state.", "r²SCAN puts Cu's and Ag's filled d levels too high, so such a compound's gap is typically 1 to 2 eV too narrow, and can close."], "caution": "Some of these results are doubtful; see the notes after them.", "values": {"net_doping_per_cm3": [1e+18, 1e+19, 1e+20, 1e+21], "seebeck_coefficient_microvolt_per_K": {"300 K": [-691, -493, -299, -124], "600 K": [-763, -566, -367, -170], "900 K": [295, -530, -388, -187]}, "seebeck_coefficient_with_scattering_by_density_of_states_microvolt_per_K": {"300 K": [-602, -405, -212, -51], "600 K": [-706, -511, -314, -124], "900 K": [536, -411, -357, -162]}, "seebeck_coefficient_by_axis_microvolt_per_K": {"a": {"300 K": [-686, -488, -293, -108], "600 K": [-749, -552, -354, -154], "900 K": [361, -507, -376, -174]}, "b": {"300 K": [-681, -483, -289, -121], "600 K": [-761, -563, -365, -169], "900 K": [278, -533, -388, -187]}, "c": {"300 K": [-707, -509, -315, -143], "600 K": [-777, -580, -381, -183], "900 K": [239, -548, -398, -196]}}, "conductivity_over_relaxation_time_1e18_per_ohm_m_s": {"300 K": [0.0077, 0.076, 0.74, 5.6], "600 K": [0.0039, 0.039, 0.38, 3.3], "900 K": [0.01, 0.026, 0.25, 2.2]}, "conductivity_over_relaxation_time_by_axis_1e18_per_ohm_m_s": {"a": {"300 K": [0.0085, 0.085, 0.82, 6.1], "600 K": [0.004, 0.04, 0.39, 3.2], "900 K": [0.011, 0.026, 0.24, 2.1]}, "b": {"300 K": [0.007, 0.069, 0.66, 4.7], "600 K": [0.0034, 0.034, 0.33, 2.8], "900 K": [0.0086, 0.023, 0.22, 1.9]}, "c": {"300 K": [0.0075, 0.075, 0.73, 6.0], "600 K": [0.0044, 0.044, 0.43, 3.8], "900 K": [0.011, 0.031, 0.3, 2.7]}}, "undoped_seebeck_coefficient_microvolt_per_K": {"600 K": 745, "900 K": 584}, "undoped_seebeck_coefficient_with_scattering_by_density_of_states_microvolt_per_K": {"600 K": 905, "900 K": 633}, "undoped_seebeck_coefficient_by_axis_microvolt_per_K": {"a": {"600 K": 801, "900 K": 606}, "b": {"600 K": 720, "900 K": 580}, "c": {"600 K": 696, "900 K": 563}}, "undoped_conductivity_over_relaxation_time_1e18_per_ohm_m_s": {"600 K": 0.00022, "900 K": 0.015}, "undoped_conductivity_over_relaxation_time_by_axis_1e18_per_ohm_m_s": {"a": {"600 K": 0.00026, "900 K": 0.017}, "b": {"600 K": 0.00018, "900 K": 0.012}, "c": {"600 K": 0.00021, "900 K": 0.015}}, "undoped_carriers_of_each_sign_per_cm3": {"600 K": 8900000000000000.0, "900 K": 7.3e+17}, "fermi_level_above_the_conduction_band_bottom_eV": {"300 K": [-0.14, -0.09, -0.02, 0.05], "600 K": [-0.36, -0.25, -0.13, 0.0], "900 K": [-0.57, -0.42, -0.24, -0.05]}, "conductivity_mass_in_electron_masses": {"300 K": [3.7, 3.7, 3.8, 5.0], "600 K": [7.2, 7.2, 7.3, 8.6], "900 K": [11, 11, 11, 13]}, "seebeck_mass_in_electron_masses": {"300 K": [4.6, 4.6, 4.7, 4.7], "600 K": [4.1, 4.1, 4.0, 3.7], "900 K": [3.2, 3.2, 3.2, 2.8]}, "highest_power_factor_over_relaxation_time_1e10_W_per_m_K2_s": {"300 K": 9.7, "600 K": 9.7, "900 K": 7.8}, "doping_at_that_power_factor_per_cm3": {"300 K": 5e+20, "600 K": 7e+20, "900 K": 9e+20}, "seebeck_coefficient_at_that_power_factor_microvolt_per_K": {"300 K": -174, "600 K": -196, "900 K": -200}, "gap_of_these_bands_eV": 1.12}, "structure": {"cell": {"a": 10.109, "b": 8.076, "c": 8.1}, "sites": [["Ag", "8e", 0.25, 0.2247, 0.25], ["Pd", "4a", 0, 0, 0], ["Cl", "8d", 0.2295, 0, 0], ["Cl", "8f", 0, 0.1957, 0.7907]], "relaxed_in": "r²SCAN", "starting_structure": "a measured one from the Crystallography Open Database"}, "ground_state": {"method": "r²SCAN", "program": "dft", "energy_above_hull_meV_per_atom": 2, "magnetic_order": "none"}, "notes_on_the_results": {"notes": ["The undoped crystal's own electrons and holes change the coefficient by 10 μV/K or more up to 10¹⁹ per cm³ at 900 K, and the second set's often at heavier doping and lower temperature too. Those values, of which some even have their sign reversed, hang on the gap, and on giving electrons and holes the same relaxation time. r²SCAN usually makes a gap too narrow. HSE06 gives these bands a gap of 2.32 eV.", "The bands have a gap of 1.12 eV, against a gap of 1.14 eV without spin–orbit coupling.", "Within 0.3 eV of their bottom, the conduction bands have minima at a point near k = (0, 0.57, 0) (2 valleys), at the zone-boundary point k = (1, 0, 0.5) (one valley, 0.06 eV higher), at the zone-boundary point k = (0, 0, 0.5) (one valley, 0.12 eV higher) and at the zone-boundary point k = (0.5, 0.5, 0) (2 valleys, 0.12 eV higher). Here k is in the reciprocal axes of the conventional cell. Valleys with a barrier of under 15 meV between them count as one. Where two bands cross, the interpolation can make the crossing look like a valley.", "The sums count the calculated bands' states within 1.2 eV of the band edges, with BoltzTraP2's limit on the Fermi function's argument (fd._FD_XMAX) set to 60. For the second set, our script finds the mean squared velocity at each energy in bins of 0.005 meV, on up to eight randomly shifted k-meshes.", "BoltzTraP2 interpolated the bands from 349 k-points that symmetry leaves distinct, and misses further points near the edges by about 1 meV. The crystal's lattice planes lie up to 8.1 Å apart, so each k-point near a band edge was put on a line of 16 across the zone, at right angles to those planes. As a check, the sums were repeated with lines of half as many, and with a Fourier series that is smoother from one line to the next, each time with other random shifts. That changes the given tables of Seebeck coefficients and conductivities by 5% or less, with a coefficient's size taken as at least 86 μV/K and at most 500.", "The undoped values hang on the gap, and the coefficient above all on the assumption that electrons and holes have the same relaxation time. At 600 K they hold only for a perfect crystal, since a real one's defects can outnumber so few carriers. At 300 K so few carriers cross the gap that they aren't given."]}, "run_times": {"this_property": ["r²SCAN+SOC single point with band energies, 3 runs (14 atoms, 32 k-points): from 19 s (bands at 7 k-points) to 2.1 min (bands at 128 k-points) on 16 vCPUs, summing to 2.9 min.", "r²SCAN+SOC single point with band energies (14 atoms, 32 k-points, bands at 224 k-points): 67 s on 16 vCPUs (Intel Xeon).", "BoltzTraP2, band interpolation and Boltzmann transport, 3 runs (14 atoms, 15 bands): from 10 s (199 irreducible k-points) to 16 s (349 irreducible k-points) on 4 vCPUs (Intel Xeon), summing to 42 s.", "BoltzTraP2, band interpolation and search for valleys (14 atoms, 15 bands, 131 irreducible k-points): 2 s on 4 vCPUs (AMD EPYC).", "Together these used 67 vCPU-minutes."]}}